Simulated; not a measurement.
{"material": "amorphous Si₇₃Mg₂₇ oxide", "family": "silicate glasses and oxynitrides", "design": {"base": "Si", "second": "Mg", "second_percent": 27, "third": null, "third_percent": 0, "fourth": null, "fourth_percent": 0, "nitrogen": 0}, "nominal_atomic_percent": {"Mg": 9.89, "O": 63.37, "Si": 26.74}, "method": "One cell of this glass, which learned potentials quenched from the melt and DFT then relaxed. One cell's values scatter about the glass's. Springs kept the hot anions from pairing. So fast a quench leaves more disorder than a real glass has, and the composition may really crystallise or unmix. VASP then calculated the cells in r²SCAN+rVV10 at one k-point, without spin. A cell counts as relaxed if no force is over 0.15 eV/Å. A learned potential proposes how the ions follow a strain or a field, and directions in which it slides are pinned. That can leave one cell's modulus a fifth too high. The moduli are Voigt's averages, an upper bound. Neighbours are counted within 1.32 times the cation's usual distance to its three nearest anions, and their means are over the cations. The mean bond length averages each kind of bond's median. The formation energy is from the elements' crystals and molecules, whose runs had their own cutoff and k-meshes, with no correction. The electrons' responses are plain r²SCAN's. The spectrum is of independent electrons on a finer mesh, with the empty bands raised by HSE06's shift. Tauc's line is fitted where α is 30,000 to 200,000 per cm, and no gap is given where it ends well below the cells' lowest transitions. The index is at 633 nm, from ε∞ in a finite field, with that spectrum's dispersion.", "check_against_measurements": {"summary": "Against measurements on dense films and bulk glasses of oxides and oxynitrides, this method's mean error, and its root-mean-square error in a change, were: density 1% low and 5% (45 cases); Young's modulus 18% low and 21% (29 cases); index 1% high and 3% (34 cases); dielectric constant κ 3% low and 37% (76 cases); Tauc gap 13% low and 23% (31 cases, and 1 with no value). Over amorphous materials of all sorts, they were 1% high and 2% for 50 bond lengths, and 1% high and 13% for 53 coordination numbers. No formation energy or thermal conductivity was compared.", "properties": {"density": {"bar": "met", "least_change_taken_as_resolved": "12%"}, "Young's modulus": {"bar": "missed, with an error in a change of 21% (23% among films), against a bar of 11% and 64% for predicting no change", "least_change_taken_as_resolved": "26%"}, "refractive index": {"bar": "missed, with an error in a change of 4.1% among films, against a bar of 3.5% and 19% for predicting no change", "least_change_taken_as_resolved": "7%"}, "dielectric constant κ": {"bar": "missed, with an error in a change of 37% (45% among films), against a bar of 15% and 90% for predicting no change", "least_change_taken_as_resolved": "57%"}, "Tauc gap": {"bar": "missed, with an error in a change of 23%, against a bar of 9% and 39% for predicting no change", "least_change_taken_as_resolved": "26%"}, "mean bond length": {"bar": "missed, with an error in a change of 2.7% among films, against a bar of 2% and 22% for predicting no change", "least_change_taken_as_resolved": "4%"}, "mean coordination number": {"bar": "missed, with an error in a change of 13% (15% among films), against a bar of 10% and 69% for predicting no change", "least_change_taken_as_resolved": "17%"}}}, "atoms_in_the_cell": {"Mg": 10, "O": 64, "Si": 27}, "density_g_per_cm3": 2.574, "youngs_modulus_gpa": 90.731, "mean_coordination": 4.135, "mean_bond_length_angstrom": 1.735, "formation_energy_ev_per_atom": -2.975, "static_dielectric_constant": 5.437, "refractive_index": 1.543, "tauc_gap_ev": 6.545, "bulk_modulus_gpa": 60.436, "shear_modulus_gpa": 36.299, "electronic_dielectric_constant": 2.354, "hse06_gap_between_levels_at_gamma_ev": 5.979, "failures": [], "structure_from_the_learned_potential": {"cubic_cell_side_angstrom": 10.95, "positions_angstrom": {"Mg": [[7.088, 2.65, 4.745], [10.55, 5.756, 0.188], [6.442, 4.917, 2.09], [2.809, 8.58, 9.94], [5.149, 9.414, 7.75], [5.412, 3.571, 9.767], [1.014, 2.69, 10.592], [0.977, 8.283, 1.435], [1.46, 10.908, 0.547], [7.154, 10.566, 5.287]], "O": [[4.508, 6.122, 2.035], [2.045, 3.106, 3.985], [6.292, 5.067, 8.34], [7.184, 9.016, 0.259], [4.938, 8.706, 2.176], [6.243, 4.065, 5.84], [10.843, 2.185, 5.275], [8.015, 0.305, 8.478], [1.926, 3.428, 8.821], [6.465, 8.403, 8.599], [8.287, 8.902, 2.745], [2.226, 1.814, 0.86], [0.182, 6.483, 4.593], [5.999, 0.022, 6.82], [9.778, 9.437, 8.953], [4.205, 3.651, 7.569], [10.523, 7.854, 6.638], [0.038, 6.663, 1.897], [10.216, 0.227, 6.986], [1.031, 10.012, 2.355], [9.76, 8.717, 0.597], [6.397, 0.783, 3.879], [6.678, 4.11, 0.27], [3.357, 1.295, 8.572], [9.789, 2.191, 2.075], [4.191, 0.701, 2.246], [2.803, 7.778, 0.854], [9.178, 4.478, 0.966], [4.162, 4.744, 4.229], [8.642, 4.544, 9.349], [8.513, 7.391, 4.952], [4.104, 3.256, 2.177], [2.099, 5.744, 3.095], [6.361, 8.654, 4.431], [10.263, 10.724, 4.378], [2.052, 6.969, 6.351], [8.391, 9.291, 6.696], [1.142, 4.66, 10.767], [10.546, 4.43, 3.173], [6.263, 2.28, 8.568], [2.209, 2.273, 6.459], [1.193, 8.906, 4.755], [10.542, 7.0, 9.732], [3.817, 4.463, 10.366], [3.921, 7.455, 4.209], [3.532, 8.351, 8.066], [8.632, 0.037, 1.179], [0.985, 9.143, 10.489], [2.482, 6.128, 8.801], [1.775, 0.533, 4.477], [8.547, 2.256, 10.706], [4.463, 6.08, 6.857], [7.074, 6.53, 2.846], [5.104, 7.57, 10.72], [7.537, 6.663, 10.088], [4.308, 10.158, 4.344], [7.834, 3.689, 3.139], [8.356, 6.575, 7.475], [3.213, 10.463, 10.502], [4.32, 2.036, 4.516], [5.457, 10.829, 9.221], [8.341, 1.264, 5.47], [4.648, 1.798, 10.854], [10.85, 1.077, 10.877]], "Si": [[3.185, 6.864, 7.504], [6.487, 0.779, 8.198], [4.843, 8.736, 3.786], [2.414, 4.796, 9.753], [7.592, 7.747, 3.671], [3.633, 3.289, 3.751], [10.487, 8.528, 10.064], [6.583, 7.99, 10.103], [4.144, 0.601, 9.82], [7.725, 5.776, 8.735], [9.47, 1.322, 0.717], [9.298, 3.688, 2.468], [0.78, 7.584, 5.598], [8.176, 3.819, 10.739], [4.823, 0.659, 3.742], [8.427, 9.394, 1.206], [9.115, 10.314, 7.815], [0.824, 10.264, 3.933], [5.372, 4.688, 6.991], [0.464, 5.802, 3.172], [2.964, 2.66, 7.804], [1.483, 2.018, 5.055], [4.341, 7.547, 1.186], [3.755, 1.928, 1.277], [8.917, 7.718, 6.476], [9.884, 0.895, 5.522], [3.629, 6.053, 3.434]]}}, "structure_relaxed_by_dft": {"cubic_cell_side_angstrom": 10.932, "positions_angstrom": {"Mg": [[7.087, 2.649, 4.734], [10.518, 5.756, 0.177], [6.421, 4.898, 2.083], [2.812, 8.586, 9.918], [5.151, 9.403, 7.727], [5.398, 3.572, 9.767], [0.991, 2.688, 10.574], [0.972, 8.263, 1.414], [1.471, 10.894, 0.551], [7.133, 10.559, 5.262]], "O": [[4.498, 6.109, 2.03], [2.04, 3.13, 4.002], [6.28, 5.062, 8.333], [7.183, 8.997, 0.268], [4.907, 8.698, 2.169], [6.238, 4.056, 5.829], [10.819, 2.182, 5.268], [8.009, 0.333, 8.445], [1.919, 3.414, 8.81], [6.471, 8.398, 8.584], [8.299, 8.867, 2.747], [2.222, 1.824, 0.851], [0.18, 6.476, 4.592], [5.982, 0.041, 6.801], [9.736, 9.429, 8.944], [4.185, 3.655, 7.55], [10.501, 7.871, 6.62], [0.034, 6.647, 1.887], [10.206, 0.203, 6.956], [1.034, 9.99, 2.331], [9.765, 8.694, 0.588], [6.376, 0.792, 3.866], [6.665, 4.1, 0.273], [3.379, 1.298, 8.575], [9.787, 2.186, 2.083], [4.152, 0.703, 2.262], [2.789, 7.755, 0.83], [9.171, 4.462, 0.96], [4.164, 4.749, 4.246], [8.629, 4.521, 9.33], [8.484, 7.35, 4.947], [4.107, 3.259, 2.194], [2.096, 5.736, 3.096], [6.353, 8.649, 4.414], [10.247, 10.701, 4.35], [2.055, 6.972, 6.346], [8.355, 9.275, 6.675], [1.125, 4.653, 10.748], [10.53, 4.419, 3.181], [6.245, 2.296, 8.56], [2.205, 2.228, 6.46], [1.208, 8.894, 4.734], [10.532, 6.988, 9.69], [3.805, 4.445, 10.367], [3.918, 7.448, 4.213], [3.542, 8.343, 8.062], [8.629, 0.026, 1.202], [0.991, 9.143, 10.445], [2.488, 6.115, 8.79], [1.776, 0.542, 4.443], [8.521, 2.237, 10.706], [4.463, 6.075, 6.842], [7.047, 6.52, 2.823], [5.108, 7.551, 10.703], [7.541, 6.647, 10.078], [4.287, 10.144, 4.357], [7.812, 3.686, 3.125], [8.358, 6.554, 7.465], [3.227, 10.447, 10.51], [4.298, 2.034, 4.535], [5.471, 10.813, 9.216], [8.323, 1.255, 5.455], [4.661, 1.802, 10.859], [10.834, 1.063, 10.868]], "Si": [[3.188, 6.856, 7.497], [6.475, 0.794, 8.182], [4.83, 8.731, 3.782], [2.403, 4.783, 9.743], [7.576, 7.723, 3.661], [3.63, 3.296, 3.768], [10.478, 8.518, 10.027], [6.585, 7.976, 10.09], [4.16, 0.604, 9.825], [7.719, 5.76, 8.722], [9.457, 1.309, 0.731], [9.284, 3.682, 2.468], [0.782, 7.584, 5.59], [8.161, 3.8, 10.722], [4.797, 0.663, 3.75], [8.431, 9.365, 1.211], [9.092, 10.298, 7.79], [0.829, 10.25, 3.91], [5.364, 4.679, 6.981], [0.461, 5.794, 3.171], [2.959, 2.647, 7.794], [1.477, 2.018, 5.047], [4.327, 7.53, 1.176], [3.748, 1.938, 1.286], [8.895, 7.705, 6.462], [9.865, 0.886, 5.499], [3.625, 6.046, 3.437]]}}, "run_times": ["melt and quench on the learned potential PET-MAD-S 1.6 (with VASP's single points, to correct its pressure), 6 runs (101 atoms): 3,367 to 7,083 s each on 4 vCPUs (AMD EPYC, Intel Xeon).", "r²SCAN+rVV10 relaxation in VASP, 6 runs (101 atoms): 248 to 867 s each on 16 vCPUs (AMD EPYC, Intel Xeon).", "r²SCAN response to a field in VASP, 4 runs (101 atoms): 742 to 1,487 s each on 16 vCPUs (AMD EPYC, Intel Xeon).", "r²SCAN+rVV10 force constants in VASP, 4 runs (101 atoms): 431 to 743 s each on 16 vCPUs (AMD EPYC, Intel Xeon).", "r²SCAN+rVV10 elastic constants in VASP, 6 runs (101 atoms): 826 to 1,144 s each on 16 vCPUs (AMD EPYC, Intel Xeon).", "HSE06 levels in VASP, 4 runs (101 atoms): 132 to 254 s each on 16 vCPUs (AMD EPYC).", "r²SCAN optical spectrum in VASP, 4 runs (101 atoms): 482 to 607 s each on 16 vCPUs (AMD EPYC)."]}